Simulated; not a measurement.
{"defect": "a dangling bond on Si, backed by two Ge and one O", "passivant": "Cl", "place": "0.4 Å into the Si₀.₇₅Ge₀.₂₅ from interface 4, the lower (001) face of Si₀.₇₅Ge₀.₂₅ under SiO₂", "stack": "HfO₂/SiO₂ on Si₀.₇₅Ge₀.₂₅(001)", "series": ["one dangling bond's passivants (at H114, a dangling bond on Si, backed by two Ge and one O) in a stack of HfO₂/SiO₂ on Si₀.₇₅Ge₀.₂₅(001), by the passivant", "Cl on the dangling bonds in a stack of HfO₂/SiO₂ on Si₀.₇₅Ge₀.₂₅(001)", "Cl, at the dangling bond that H114 leaves in a stack of HfO₂/SiO₂ on Si(001), and in stacks of the same bonding, by the channel's share of Ge"], "model": "The clean cell has 289 atoms and is 10.9 × 10.9 Å in the plane. It repeats 16 Å of Si₀.₇₅Ge₀.₂₅, 6 Å of amorphous SiO₂, 10 Å of amorphous HfO₂ and 6 Å of amorphous SiO₂, with no vacuum. The cell is a periodic stack of 16 Å of Si₀.₇₅Ge₀.₂₅(001), at Si's r²SCAN lattice in the plane, and 10 Å of amorphous HfO₂, of about 9.5 g/cm³, with 6 Å of amorphous SiO₂ between them on each side. The alloy is ordered, and its outermost plane on each face is all Si. The channel's two faces have 24 Si–O and 4 Si–H bonds, and 2 Si–Si between their own atoms. The film has just enough oxygen to close every shell. The learned potentials NEP89 and PET-MAD melted the film and cooled it over about 160 ps, with restraints that kept the faces' chosen bonds, the layers and a small dipole, and kept it from crystallising. It was chosen from several such quenches for a clean gap and a weak field in the channel, in r²SCAN, as HfO₂/SiO₂ on Si(001), whose elements were then changed. r²SCAN made and undid 12 defects in it, to let it settle, and relaxed its atoms and its period. A real interface has many local structures, and this is only one model.", "method": "Plane-wave PAW DFT in our DFT code, with waves that fade out about a cutoff of 510 eV and end at 561, the one k-point (¼, ¼, ¼) and 0.01 eV of Gaussian smearing. The meta-GGA r²SCAN and the screened hybrid HSE06 each relaxed all the atoms, at a fixed lattice. The learned potential PET-MAD, which knows no charge, relaxed 10 starts of the bare defect and 40 with the passivant, and proposed their forms. Rough neutral single points, and then the relaxed states' orbitals, suggested which charges could be stable with the Fermi level between about -1.6 and 2.5 eV on HSE06's scale below. No charge past ±4 was tried, nor past ±2 in a cell that differs from the clean one only by an O atom or an added H. r²SCAN relaxed the likeliest forms, and any that were built by rule, with the charge +1, 0 or −1 when bare and 0 with the passivant. In each charge that the passivated one held, it also relaxed any new form among the lowest two that another learned potential found from those forms and 32 or more distortions. For the passivated defect that search had two rounds, whose starts and forms are counted together, repeats included. The second had more and other distortions, and handed up to twice as many forms to r²SCAN. HSE06 relaxed the lowest of them, and further starts. Each charge's lowest state was then solved again with a free spin and a search for lower electronic states. A charge counts only if it stays at the defect, and its periodic images are removed by this study's own solution of Komsa and Pasquarello's model for layered dielectrics. The single points are only of the charges that HSE06 holds. So small a cell can't show a shallow level. A layer's band edges are calculated apart, in the same functional on a k-mesh, and lined up by the potential at its inner atoms. They are the bulk material's, and lack a thin layer's confinement, though a monolayer's are those of the lone sheet. A crystal's have r²SCAN's shift from spin–orbit coupling, which nothing else has, and a glass's lie in the tails of its bands. No energy has vibrations or temperature.", "known_errors": "Against 10 measured activation energies of H₂'s reaction with dangling bonds and of the H's loss, with zero-point terms, HSE06 was 0.35 eV off on average (16% of their size). That missed our marks, but beat predicting no change between like cases. The others' mean misses were: HISS 0.36 eV (17%), r²SCAN 0.39 eV (18%). At the Si and Ge of a channel, its barriers counted from H₂ in the gas were on average 0.33 eV too low (21%), and its energies to free an H atom 0.48 eV too high (18%). Some of the measured barriers count from H₂ dissolved in the oxide, which could move that first error by 0.1 eV (6%) either way. Those are all in Si, SiGe, SiC or SiO₂, and no other material's, passivant's or step's energy was checked. r²SCAN's anharmonic X–H stretches were on average 2.6% from 12 measured ones, some of them on free surfaces. That failed our check, as it did no better between like cases than predicting no change. Against 10 measured levels of dangling bonds at Si and SiC under SiO₂, HSE06 was 0.58 eV off on average (28% of the gap). That failed our check, as it did no better between like cases than predicting no change. On Si its +1/0 levels were on average 0.31 eV too low (28%), and its 0/−1 levels 0.13 eV too high (12%). On SiC those of a C adatom over a second-layer C, which may not be the measured centre, were 2.01 eV too high (62%). Against 46 measured levels of main-group defects in bulk crystals, placed in the middle of such stacks' channels, HSE06 gave a value for 43, and was 0.13 eV off on average (7% of the gap). That missed our marks, but beat predicting no change between like cases. Against 24 measured levels of transition metals placed likewise, HSE06 was 0.18 eV off on average (13% of the gap). That passed our check. Against 9 measured levels in insulators, which are less surely assigned, HSE06 gave a value for 7, and was 0.54 eV off on average (8% of the insulator's calculated gap), mostly too low. That missed our marks, but beat predicting no change between like cases. Against 36 measured valence offsets at insulators, HSE06 was 0.73 eV off on average (36% of their size), mostly too low. That missed our marks, but beat predicting no change between like cases. HSE06's isotropic hyperfine couplings were a median of 22% from 9 measured ones. That missed our marks, but beat predicting no change between like cases. This stack's HSE06 barrier for holes from amorphous HfO₂ into amorphous SiO₂, as a mean over its interfaces, is 0.54 eV (53%) under the median of 2 laboratories' measurements. A 4×4 k-mesh moved r²SCAN's formation energies of seven defects by up to 0.03 eV (about 1%) in a stack on Si that is 12 Å wide, and a Si vacancy's by 0.18 eV (about 5%) in one of 11 Å. The search for forms had one round unless the method says two, and it can miss a lower one, above all in a glass. After one round, a harder search put some charge over 0.1 eV lower in r²SCAN in 18 of 70 random defects, by 0.55 eV on average (19% of those formation energies) and up to 1.3. After two, a third round did so in 8 of 50 others, by 0.47 eV on average (23% of those formation energies) and up to 1.0. A state with fewer than two unpaired electrons had our DFT code's light search for lower electronic states, and its standard one lowered none of 180 such states. In 139 defects, VASP's r²SCAN levels on the same structures differed by 0.02 eV on average (0.8% of the first layer's HSE06 gap). In 73 cases drawn at random, a wider search from another seed found a passivated form over 0.1 eV lower in r²SCAN for 21, by up to 3.44 eV (74% of its binding energy). In 69 cases, VASP's r²SCAN binding energy on the same structures differed by 0.03 eV on average (0.5%).", "notes": ["The stack was built round an H atom at this site, so a larger passivant may have less room than one that was there as the insulator grew.", "In each charge the search preferred forms in which the passivant stays as a cap on that atom. One with other bonds can be lower.", "Bare: At a level outside the gap of Si₀.₇₅Ge₀.₂₅, one of the two charges would in time give its carrier to those bands. It stays at the defect here, since this thin cell's gap is wider or its own atoms hold it.", "With the passivant: No other charge was run, as no form had an orbital at the defect that could take one in that range. This cell can't show a shallow level.", "With the passivant: The defect may have further levels in its own layer's wider gap, since a charge whose orbital lies in the bands of Si₀.₇₅Ge₀.₂₅ can't be kept on it here."], "conventions": "Edges, levels and orbitals count from each functional's own valence edge of Si₀.₇₅Ge₀.₂₅, where that layer comes nearest to the bare defect. A built-in field makes that edge vary with depth, which moves any energy that changes the charge. A binding energy is what it takes to remove the passivant, and a reaction energy is negative where passivation gives energy off. An energy at an edge or at mid-gap has the Fermi level there in Si₀.₇₅Ge₀.₂₅, and each defect in its lowest held charge. Atoms keep their numbers in the clean stack, added ones follow those, and z runs across the layers. Each near atom is at its periodic image nearest the defect, so a bond may cross the cell's edge. An IAO charge is an atom's charge in our DFT code's intrinsic atomic orbitals.", "band_edges_eV": {"HSE06": {"Si₀.₇₅Ge₀.₂₅": {"valence": 0.0, "conduction": 0.91}, "amorphous HfO₂": {"valence": -3.5, "conduction": 2.05}, "amorphous SiO₂": {"valence": -4.07, "conduction": 3.4}}, "HISS": {"Si₀.₇₅Ge₀.₂₅": {"valence": 0.0, "conduction": 1.17}, "amorphous HfO₂": {"valence": -3.94, "conduction": 2.42}, "amorphous SiO₂": {"valence": -4.61, "conduction": 3.93}}, "TASK": {"Si₀.₇₅Ge₀.₂₅": {"valence": 0.0, "conduction": 0.84}, "amorphous HfO₂": {"valence": -3.25, "conduction": 2.07}, "amorphous SiO₂": {"valence": -3.86, "conduction": 4.64}}, "r²SCAN": {"Si₀.₇₅Ge₀.₂₅": {"valence": 0.0, "conduction": 0.57}, "amorphous HfO₂": {"valence": -2.99, "conduction": 1.46}, "amorphous SiO₂": {"valence": -3.46, "conduction": 2.9}}, "G₀W₀ from HSE06, in the bulk crystal, on HSE06's scale, with no like correction to the defect's levels": {"known_error": "G₀W₀'s edges aren't shown to be better than the hybrids'. It has no vertex terms or vibrations, its gap of Si is 1.41 eV, or 26% over the 1.12 measured at room temperature, and a start from r²SCAN made seven crystals' gaps 6 to 15% narrower.", "Si₀.₇₅Ge₀.₂₅": {"valence": -0.55, "conduction": 0.63}}}, "binding_energy_eV": {"against a free Cl atom": {"with both in charge 0": {"HSE06": 4.35, "HISS": 4.4, "r²SCAN": 4.49}, "at the valence edge": {"HSE06": 4.35, "HISS": 4.34, "r²SCAN": 4.49}, "at mid-gap": {"HSE06": 4.35, "HISS": 4.4, "r²SCAN": 4.49}, "at the conduction edge": {"HSE06": 4.13, "HISS": 4.27, "r²SCAN": 4.4}}}, "reaction_energy_at_mid-gap_eV": {"exchanging atoms with Cl₂ molecules": {"HSE06": -3.05, "HISS": -3.2, "r²SCAN": -3.19}, "from HCl, giving off 1/2 H₂": {"HSE06": -2.07, "HISS": -2.18, "r²SCAN": -2.22}}, "effect on the gap of Si₀.₇₅Ge₀.₂₅": {"bare, it has a deep level in the gap; with the passivant, it is neutral across the gap": ["HSE06", "HISS", "r²SCAN"]}, "lowest_held_charges_as_the_Fermi_level_rises_through_that_gap": {"bare": {"HSE06": ["0", "−1"], "HISS": ["+1", "0", "−1"], "TASK": ["0", "−1"], "r²SCAN": ["0", "−1"]}, "passivated": {"HSE06": ["0"], "HISS": ["0"], "r²SCAN": ["0"]}}, "charge_transition_levels_eV": {"bare": {"+1/0": {"HSE06": -0.04, "HISS": 0.07, "TASK": -0.43, "r²SCAN": -0.28}, "0/−1": {"HSE06": 0.7, "HISS": 1.04, "TASK": 0.47, "r²SCAN": 0.48}}, "passivated": "No deep level was found."}, "agreement_of_the_functionals": {"spread_of_the_binding_energy_at_mid-gap": "0.14 eV, or 3% of HSE06's binding energy", "all_give_the_reaction_with_the_elements_one_sign": true, "all_give_one_effect_on_the_gap": true}, "bare_at_mid-gap_in_HSE06": [{"charge": "0", "net_spin_moment_mu_B": 1, "atoms": [{"atom": "Si4", "bonds_angstrom": {"O110": 1.636, "Ge10": 2.368, "Ge15": 2.374}, "bond_angles_degrees": [101.9, 104.2, 111.8], "iao_charge": 0.57, "iao_charge_in_the_clean_stack": 0.73}], "largest_move_of_a_host_atom_angstrom": {"within 5 Å": 0.04, "beyond": 0.01}, "hirshfeld_spins": {"Si4": 0.58}, "hyperfine_couplings_MHz": [{"atom": "Si4", "isotope": "Si-29", "isotropic": -480.3, "principal_values": [-606.5, -418.7, -415.6]}, {"atom": "O110", "isotope": "O-17", "isotropic": -27.8, "principal_values": [-44.9, -19.6, -18.9]}, {"atom": "Si20", "isotope": "Si-29", "isotropic": -24.0, "principal_values": [-33.6, -19.6, -18.8]}, {"atom": "Si19", "isotope": "Si-29", "isotropic": -22.0, "principal_values": [-30.6, -18.3, -17.1]}], "localised_orbitals": [{"eV": -0.48, "spin": "up", "filling": 1.0, "share_on_the_near_atoms": 0.71, "largest_shares": {"Si4": 0.37, "Ge10": 0.09, "Ge15": 0.06}}, {"eV": 1.23, "spin": "down", "filling": 0.0, "share_on_the_near_atoms": 0.68, "largest_shares": {"Si4": 0.37, "Ge10": 0.07, "Ge15": 0.07}}], "included_correction_for_periodic_images_eV": 0.0}], "passivated_in_HSE06": [{"charge": "0", "net_spin_moment_mu_B": 0, "atoms": [{"atom": "Cl290", "bonds_angstrom": {"Si4": 2.058}, "iao_charge": -0.28}, {"atom": "Si4", "bonds_angstrom": {"O110": 1.614, "Cl290": 2.058, "Ge15": 2.36, "Ge10": 2.361}, "bond_angles_degrees": [102.3, 104.7, 107.0, 110.6, 112.5, 118.4], "iao_charge": 0.89, "iao_charge_in_the_clean_stack": 0.73}], "new_bonds_angstrom": {"Si4–Cl290": 2.06}, "largest_move_of_a_host_atom_angstrom": {"within 5 Å": 0.13, "beyond": 0.04}, "included_correction_for_periodic_images_eV": 0.0, "near_atoms_angstrom": {"Si4": [-0.43, -0.27, 0.89], "Cl290": [0.43, 0.27, -0.89], "O110": [-1.59, -1.32, 0.49], "Ge15": [1.13, -1.44, 2.23], "Ge10": [-1.62, 1.35, 2.11], "O115": [2.65, 2.51, -0.37], "O155": [-2.11, -1.61, -2.59], "Si3": [-2.52, -2.59, 0.92], "O152": [0.72, 3.3, -1.92], "Si7": [2.76, -2.62, 0.99], "O117": [2.37, -3.24, -0.46], "Si185": [2.32, 2.96, -1.87], "O113": [-2.7, -3.36, -0.5], "O199": [2.77, 1.78, -2.87], "Ge23": [2.55, 0.02, 3.56], "Si18": [-0.16, 2.66, 3.52], "Si19": [-2.94, -0.08, 3.55], "Si20": [-0.14, -2.81, 3.71], "O177": [3.74, -1.73, -2.17]}}], "run_times": ["r²SCAN relaxation in our DFT code, 7 runs (288 to 289 atoms): 176 to 488 s each on 16 vCPUs (AMD EPYC, AMD EPYC 9755, Intel Xeon 6975P-C).", "search of the defect's forms with the learned potential PET-MAD, 3 runs (288 to 289 atoms): 193 to 372 s each on 16 vCPUs (AMD EPYC).", "r²SCAN single point with a search for lower states in our DFT code, 5 runs (288 to 289 atoms): 209 to 584 s each on 32 vCPUs (AMD EPYC, AMD EPYC 9755).", "r²SCAN rough single points on the proposed forms in our DFT code, 2 runs (288 to 289 atoms): 117 to 210 s each on 16 vCPUs (AMD EPYC, Intel Xeon 6975P-C).", "r²SCAN relaxation in our DFT code, 2 runs (288 atoms): 195 to 267 s each on 32 vCPUs (AMD EPYC).", "HSE06 relaxation in our DFT code, 2 runs (289 atoms): 642 to 1,164 s each on 32 vCPUs (AMD EPYC, Intel Xeon).", "HSE06 single point with a search for lower states in our DFT code, 4 runs (288 to 289 atoms): 78 to 87 s each on one H200.", "HSE06 relaxation in our DFT code, 3 runs (288 atoms): 27 to 43 s each on one H200.", "HISS single point with a search for lower states in our DFT code, 3 runs (288 atoms): 98 to 116 s each on one H200.", "HISS single point with a search for lower states in our DFT code, 2 runs (289 atoms): 102 to 105 s each on one H100.", "TASK single point with a search for lower states in our DFT code, 4 runs (288 to 289 atoms): 211 to 557 s each on 32 vCPUs (AMD EPYC).", "relaxations with a learned potential, and not DFT, 2 runs (289 atoms): 6 to 11 s each on one shared H100.", "HSE06 single point with a search for lower states in our DFT code (289 atoms): 94 s on one H100."]}